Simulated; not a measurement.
{"material": "amorphous Si oxynitride with 13% N", "nominal_atomic_percent": {"N": 8.48, "O": 56.77, "Si": 34.75}, "how_its_cells_were_made": "The learned potential PET-MAD-S 1.6 cooled 6 melts of about 97 atoms (starting temperature 4000 to 4500 K) at 88 to 99 K/ps, with its pressure corrected to DFT's, to 45% of their starting temperature, and then to 300 K in a few ps. VASP, in r²SCAN+rVV10 without spin, then relaxed each glass's atoms and volume at 0 K. Springs kept the hot anions from pairing. So fast a quench leaves more disorder than a real glass has, and the composition may really crystallise or unmix.", "cell": "Number 3 of 6. One cell's values scatter about the glass's.", "atoms_in_the_cell": {"N": 8, "O": 54, "Si": 33}, "structure": {"method": "A learned potential's quench, last relaxed in r²SCAN+rVV10 by our DFT code.", "cubic_cell_side_angstrom": 10.677, "positions_angstrom": {"N": [[6.92, 3.83, 6.11], [8.77, 4.41, 8.68], [1.97, 8.97, 6.13], [3.57, 9.64, 3.76], [10.2, 4.17, 6.22], [2.77, 8.63, 1.14], [9.95, 0.67, 10.19], [7.97, 9.02, 6.25]], "O": [[8.61, 4.74, 2.98], [2.33, 8.44, 8.96], [8.01, 6.74, 4.71], [4.53, 7.43, 10.26], [4.05, 7.11, 3.15], [6.91, 2.94, 2.38], [0.21, 6.11, 8.46], [7.56, 4.62, 0.47], [10.36, 7.56, 5.53], [1.95, 2.94, 1.58], [8.85, 9.36, 8.71], [4.52, 1.49, 8.75], [8.62, 7.13, 2.17], [5.55, 0.81, 2.93], [1.21, 4.3, 3.76], [4.71, 9.97, 10.1], [6.3, 5.96, 2.73], [6.31, 5.62, 9.14], [3.82, 10.01, 7.62], [8.64, 6.79, 7.37], [1.13, 10.64, 8.19], [5.3, 1.76, 0.6], [1.09, 4.13, 10.18], [9.32, 2.89, 1.16], [9.04, 6.76, 10.09], [3.7, 3.48, 10.23], [2.19, 3.54, 6.02], [3.12, 2.56, 3.78], [5.28, 9.13, 1.79], [7.73, 0.83, 1.2], [3.62, 4.76, 2.34], [6.8, 7.44, 0.34], [2.04, 6.21, 5.89], [9.01, 10.63, 4.33], [0.06, 2.08, 4.51], [2.49, 5.17, 8.32], [2.69, 0.85, 5.7], [1.62, 7.76, 3.75], [6.47, 9.47, 4.12], [4.64, 2.6, 5.93], [6.46, 8.07, 8.45], [0.99, 10.39, 4.07], [4.89, 4.81, 4.46], [8.62, 2.05, 7.21], [1.84, 1.61, 10.05], [1.67, 6.55, 10.58], [0.14, 2.47, 8.27], [8.72, 9.14, 0.61], [6.45, 10.52, 8.08], [0.33, 8.86, 10.39], [6.36, 3.1, 9.34], [10.23, 0.73, 2.21], [4.36, 5.0, 6.81], [6.97, 0.93, 5.55]], "Si": [[2.36, 10.15, 4.9], [1.76, 8.16, 10.47], [2.26, 9.53, 7.74], [7.38, 2.3, 6.26], [10.39, 0.64, 3.8], [4.96, 2.52, 9.91], [2.75, 5.05, 6.75], [2.18, 3.05, 10.67], [9.31, 1.27, 1.0], [3.19, 2.32, 5.36], [4.37, 8.8, 0.49], [8.13, 3.81, 1.75], [1.36, 5.51, 9.4], [8.35, 7.57, 0.65], [4.91, 10.61, 8.63], [6.01, 7.11, 9.66], [6.38, 1.54, 1.77], [0.57, 1.19, 9.14], [2.92, 8.25, 2.87], [5.19, 9.93, 3.21], [9.64, 9.67, 10.08], [7.45, 9.23, 7.89], [7.84, 6.16, 3.22], [0.46, 3.58, 5.05], [7.62, 10.18, 5.04], [9.63, 3.35, 7.55], [8.78, 7.5, 5.93], [9.3, 6.04, 8.64], [5.33, 4.1, 5.84], [2.47, 3.72, 2.87], [7.29, 4.4, 9.56], [1.29, 7.58, 5.36], [4.74, 5.66, 3.13]]}}, "density": {"method": "The volume that VASP's r²SCAN+rVV10 gave after the learned potential's quench.", "known_error": "It was 4% from the measured density (root mean square) in 45 oxide glasses and dense films.", "g_per_cm3": 2.6}, "thermal_conductivity": {"method": "Calculated by the harmonic theory of Allen and Feldman, in r²SCAN+rVV10 without spin, by our plane-wave PAW DFT code. That relaxed the cell's atoms again at its volume, to 0.003 eV/Å, and found its force constants by perturbation theory, at 500 eV and Γ. They were interpolated to 4×4×4 wavevectors, with the long-ranged forces of the Born charges. A mode's diffusivity sums its couplings to the others by the heat flux, and we gave that sum's delta function a Gaussian's standard deviation of 1.6 meV, which is four spacings of the lower half of the modes. The modes have Bose–Einstein statistics, and the structure is frozen at every temperature. Anharmonicity, the long free paths of sound waves, any electrons' heat and a film's interfaces are left out.", "known_error": "It usually reads low, and it failed its check on films. For about 55 bulk oxide glasses at room temperature, it gave a median 0.8 of the measured value, and 0.65 to 1.1 for eight in ten. About a quarter of those were measured as diffusivities, which we multiplied by our own heat capacities. For 19 oxide and nitride films the median was 0.8 too, but that range was 0.5 to 1.6, and it predicted the changes between one laboratory's films no better than assuming none. In–Zn and In–Ga–Zn oxides read 0.45 to 0.75, and no oxide of Hf or Zr could be checked. Other temperatures are nearly unchecked, and the cold values can be much lower still, as Si₃N₄'s was at 100 K.", "at_300_k_w_per_m_k": 1.09, "along_x_y_and_z_at_300_k_w_per_m_k": [1.13, 1.08, 1.06], "by_temperature_w_per_m_k": {"100 K": 0.488, "150 K": 0.715, "200 K": 0.878, "250 K": 0.997, "300 K": 1.09, "400 K": 1.22, "500 K": 1.3, "600 K": 1.35}}, "dielectric_response": {"method": "Perturbation theory in r²SCAN+rVV10 by our DFT code, on a shifted 2×2×2 mesh, with the ions' part from the harmonic modes at Γ. One soft mode can dominate that part in a cell.", "known_error": "These weren't themselves checked against measurements. In 356 oxide cells both constants were a median 2% above those of a method in VASP, whose static constant erred by about 25% against measured oxides. That one was 1.6 to 1.8 times too high for five of nine films with much La or Zr, and only 0.4 to 0.6 of the four highest measured constants, those of Nb₂O₅, SrTa₂O₆, LaLuO₃ and a bismuth borate.", "electronic_dielectric_constant": 2.54, "static_dielectric_constant": 5.0, "mean_born_charges_e": {"N": -2.0, "O": -1.71, "Si": 3.29}}, "run_times": ["r²SCAN+rVV10 relaxation, perturbation theory with a field and Allen–Feldman sums in our DFT code (95 atoms): 352 s on 16 vCPUs (AMD EPYC)."]}